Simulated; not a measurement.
{"property": "capture of carriers at a defect's level", "host": "wurtzite ZnO", "formula": "ZnO", "space_group": "P6_3mc", "defect": "N on a site of O next to N on a site of O", "symbol": "N_O–N_O", "level": "(-1/-2)", "series": ["Capture at the levels of N_O–N_O in wurtzite ZnO", "Capture at the (-1/-2) level of N_O in wurtzite ZnO, alone and with a neighbouring defect"], "method": "Every value is calculated by DFT, and not measured, in our plane-wave PAW DFT code. Each is under its method's name: the screened hybrid HSE06; DD-r²SCAN, which is r²SCAN with a share of 1/ε∞ = 0.229 of unscreened exact exchange; the middle-range hybrid HISS; or plain r²SCAN, whose gap is too narrow. The cell has 140 sites, on r²SCAN's lattice, with one mean-value k-point and smooth cutoffs centred on 510 eV (HSE06 and HISS) and 540 eV (DD-r²SCAN and r²SCAN). Each charge's start came from a search of many sites, shapes and spins in r²SCAN and HSE06, on an earlier build. HSE06 relaxed those starts. To find two states that a downhill path joins, one charge's structure is then given the other charge and relaxed. Each method relaxed both states at those spins, and followed each along the line through the minima, with closed shells kept unpolarised. Lower electronic states were searched for at both minima's structures, and not at the other points. The points take a looser SCF tolerance than the default, which moved a test's energy by under 0.2 meV. Where the carrier leaves its orbital on the defect, the difference of the two curves is extended as a straight line. Levels have Kumagai and Oba's correction (Phys. Rev. B 89, 195205), and count from that method's own band edges. The ions beyond the cell are added, as a second vibration that a point charge displaces, to the relaxation energies, Huang–Rhys factors, light, barriers and cross-sections. Cross-sections follow Alkauskas, Yan and Van de Walle (Phys. Rev. B 90, 075202), on each method's anharmonic curves. All take HSE06's electron–phonon coupling with the bands within 26 meV of the edge, uncorrected for the cell's charge, and a point charge's Sommerfeld factor at HSE06's harmonic mean mass. That analysis is by our own code. There is no spin–orbit coupling, dispersion term, vibrational entropy or narrowing of the gap by vibrations.", "lab_check": {"result": "This kind missed most of the marks that were set before it was compared with measurements. Only its levels passed. The figures are HSE06's, mostly for Si, Ge and GaN, and no gate oxide or silicon nitride was checked.", "levels": "Passed in HSE06 and DD-r²SCAN, and missed in the other two. 55 of 57 were found, and missed by 0.13 eV on average (10% of the gap), and by up to 0.67. DD-r²SCAN's missed by 0.13, HISS's by 0.18 and r²SCAN's by 0.28. Differences within a host missed by 0.14 eV, which is 90% of their mean size, though those over 0.2 eV had the right sign in 93% of pairs. The only three in oxides (Ga₂O₃ and ZnO) were all about 0.4 eV too shallow (34 to 71% of their depth). HSE06's gaps of GaN and AlN are 8% too narrow, and the other hybrids' 5 to 16% too wide. Oxides' gaps may be further off.", "relaxation_energies": "Missed. 20 were too large by 0.17 eV on average (53% of the measured mean), as an offset and not a factor, and the other hybrids' were larger still. In GaN about 0.07 eV of that comes from how the measured ones are defined. Changes within a host were good to 28%, and those over 0.1 eV had the right sign in 96% of pairs. Ten phonon energies were 37% too low, largely as they leave out the ions beyond the cell.", "light": "Missed. All 16 energies were too low, by 0.45 eV on average (17%; DD-r²SCAN's missed by 12% and HISS's by 11%) and by up to 1.3 in ZnO, though changes over 0.2 eV within a host all had the right sign. Ten widths in GaN were within 11% on average, but their order was unreliable.", "cross_sections": "Missed badly. 30 of 44 got a value. The 16 that release under three times their relaxation energy were off by a median factor of 10, and by up to 10⁵. The other 14 were off by a median factor of about 6,000, and by up to 10¹⁰ or more, nearly all too low, as were all 7 at attractive centres.", "barriers": "Missed. The cross-sections' own had a value for only 11, which missed by 0.02 eV on average, or as much as their size. Of the 16 classical barriers on the curves, 8 were under 0.1 eV, and the rest were 0.12 to 2.3 eV. So a high barrier or a small cross-section here doesn't show that the real capture is slow."}, "known_error": "A random sample, of 69 levels of 25 defects, was repeated in HSE06 in a cell about twice as large, at one k-point. In gaps over 2 eV the levels moved by 0.3% of the gap on average, the relaxation energies by 1.5% of their mean and the barriers by 5% of theirs. In narrower gaps those were 1.3%, 7% and 27%, the last mostly in a few cases. Cross-sections typically moved under twofold, but at worst by over 10⁵ (in Ge). By the later, fuller set of those repeats, about one in nine distances between the minima, and one in seven Huang–Rhys factors, moved by 10% or more. Searching 26 crossings in all coordinates changed their barriers by about 20% of their mean, and lowered 5 by over 0.1 eV. In a small cell, VASP's HSE06 repeated 172 sums of the two relaxation energies to 0.3% of their mean in the wider gaps, and to 0.5% in the narrower. In one more it ended in another electronic state, and was 55% higher. A barrier that rests on an extended curve is rough. Searching 61 defects again, with three times the random moves, found a lower state at 7 of their 183 stable charges (4%).", "definitions": "Q is the mass-weighted distance along the straight line from the higher charge's minimum (x = 0) to the lower's (x = 1). A charge's relaxation energy is its energy at the other's structure above its own minimum. Its phonon energy is from the cell's curvature along Q about that minimum, and its Huang–Rhys factor counts the phonons in its relaxation. A barrier on the curves is the least classical energy at which the two states meet, with the carrier at its band's edge. Tunnelling or a crossing off the line can make a real activation energy far lower, and a repulsive centre's field adds to it. Marcus's is (released − λ)²/4λ, for the mean relaxation energy λ, where the two are within twofold. A capture is inverted if it releases more than the final charge's relaxation energy. Light's energies are vertical ones, between the level and that band's edge. They're given where they lie in the gap and both charges keep the carrier on the defect, and don't show that it glows. A width is at half height, for a Gaussian. It takes one vibration along the line for all those in the cell, and so is narrower than they would give wherever soft and stiff ones both take part. A cross-section is for direct capture by many phonons alone, into one final structure, and is the coefficient over √(3kT/m), with the density-of-states mass. It leaves out capture through excited or hydrogen-like states, other vibrations, Auger capture and light, so a real one can be far larger. The carrier is taken to be in its band, though many oxides trap holes by themselves. A host's atom between the sites, with an empty site beside it, has sometimes just swung aside by about 1 Å, with its bonds whole. A small v is a vacancy.", "notes_with_values_in_HSE06_unless_they_name_another_method": ["Some of these results are doubtful; see the notes after them."], "band_gap_eV": {"HSE06": 2.54, "DD-r²SCAN": 3.35, "HISS": 3.46, "r²SCAN": 1.26}, "level_above_valence_band_eV": {"HSE06": 2.24, "DD-r²SCAN": 2.71, "HISS": 2.72, "r²SCAN": 1.5}, "distance_between_the_minima_u½Å": {"HSE06": 2.33, "DD-r²SCAN": 2.3, "HISS": 2.37, "r²SCAN": 2.04}, "longest_move_of_an_atom_Å": {"HSE06": 0.12, "DD-r²SCAN": 0.12, "HISS": 0.15, "r²SCAN": 0.1}, "part_of_each_relaxation_energy_from_ions_beyond_the_cell_eV": 0.21, "states": [{"charge": -1, "net_spin_μB": 1, "structure_in_HSE06": "Those two atoms are 3.12 Å apart.", "relaxation_energy_eV": {"HSE06": 0.58, "DD-r²SCAN": 0.61, "HISS": 0.67, "r²SCAN": 0.46}, "phonon_energy_meV": {"HSE06": 24, "DD-r²SCAN": 25, "HISS": 27, "r²SCAN": 23}, "Huang_Rhys_factor": {"HSE06": 18.0, "DD-r²SCAN": 19.0, "HISS": 20.0, "r²SCAN": 14.0}}, {"charge": -2, "net_spin_μB": 0, "structure_in_HSE06": "One N lies on a 4-fold site of O, with 4 Zn at 1.89 to 1.93 Å. One N lies on a 4-fold site of O, with 4 Zn at 1.89 to 1.93 Å. Those two atoms are 3.31 Å apart.", "relaxation_energy_eV": {"HSE06": 0.59, "DD-r²SCAN": 0.61, "HISS": 0.79, "r²SCAN": 0.46}, "phonon_energy_meV": {"HSE06": 24, "DD-r²SCAN": 25, "HISS": 30, "r²SCAN": 22}, "Huang_Rhys_factor": {"HSE06": 19.0, "DD-r²SCAN": 19.0, "HISS": 22.0, "r²SCAN": 14.0}}], "electron_capture": {"reaction": "N_O–N_O(-1) + e⁻ → N_O–N_O(-2)", "centre": "repulsive", "energy_released_eV": {"HSE06": 0.31, "DD-r²SCAN": 0.64, "HISS": 0.74, "r²SCAN": -0.24}, "barrier_on_the_curves_eV": {"HSE06": 0.03, "DD-r²SCAN": 0.0, "HISS": 0.0}, "Marcus's_barrier_eV": {"HSE06": 0.03, "DD-r²SCAN": 0.0, "HISS": 0.0, "r²SCAN": 0.26}, "absorbed_light_that_frees_the_carrier_eV": {"HSE06": 0.89, "DD-r²SCAN": 1.25, "HISS": 1.42, "r²SCAN": 0.22}, "doubts_on_the_cross_section": "The coupling along the line is very weak, as it is where symmetry forbids it, so other vibrations, or a band just past the edge, may carry the capture. With the coupling at N_O–N_O(-1) instead, HSE06 gives 1.2e-20 cm².", "direct_multiphonon_cross_section_at_300_K_cm²": {"HSE06": 1.4e-19, "DD-r²SCAN": 6.4e-19, "HISS": 5.2e-19, "r²SCAN": 2e-24}, "its_range_among_the_hybrids_in_decades": 0.7, "in_HSE06": {"coupling_eV_per_u½Å": 0.0022, "coupling_taken_at": "N_O–N_O(-2)", "Sommerfeld_factor_at_300_K": 0.017, "coefficient_at_300_K_cm³_per_s": 3.4e-12, "cross_section_cm²": {"150 K": 3.7e-20, "450 K": 2.6e-19}, "its_activation_energy_near_300_K_eV": 0.04}}, "hole_capture": {"reaction": "N_O–N_O(-2) + h⁺ → N_O–N_O(-1)", "centre": "attractive", "energy_released_eV": {"HSE06": 2.24, "DD-r²SCAN": 2.71, "HISS": 2.72, "r²SCAN": 1.5}, "barrier_rests_on_an_extended_curve_in": "HSE06, DD-r²SCAN and r²SCAN", "barrier_on_the_curves_eV": {"HISS": "not found, as too few points count"}, "Marcus's_barrier_eV": {"HSE06": 1.17, "DD-r²SCAN": 1.81, "HISS": 1.34, "r²SCAN": 0.59}, "emitted_light_eV": {"HSE06": 1.65, "DD-r²SCAN": 2.1, "HISS": 2.05, "r²SCAN": 1.04}, "its_width_at_0_K_eV": {"HSE06": 0.36, "DD-r²SCAN": 0.37, "HISS": 0.36, "r²SCAN": 0.33}, "absorbed_light_that_frees_the_carrier_eV": {"DD-r²SCAN": 3.32}, "doubts_on_the_cross_section": "In HSE06 the capture releases over three times its relaxation energy, where one vibration gives far too little, and other routes usually take over. An attractive centre often captures much faster through its hydrogen-like states.", "direct_multiphonon_cross_section_at_300_K_cm²": {"HSE06": 7.9e-24, "DD-r²SCAN": "under 1e-24", "r²SCAN": 1.2e-18}, "in_HSE06": {"coupling_eV_per_u½Å": 0.022, "coupling_taken_at": "N_O–N_O(-1)", "Sommerfeld_factor_at_300_K": 30.0, "coefficient_at_300_K_cm³_per_s": 7.1e-17, "cross_section_cm²": {"150 K": "under 1e-24", "450 K": 2.3e-22}, "its_activation_energy_near_300_K_eV": 0.18}}, "agreement_between_methods": {"the_level_lies": {"in the gap's upper half": "HSE06, DD-r²SCAN and HISS", "outside the gap": "r²SCAN"}, "the_lower_barrier_on_the_curves_is": {"the electron's": "HSE06, DD-r²SCAN and r²SCAN"}, "the_electron's_capture_is": {"not inverted": "HSE06, HISS and r²SCAN", "inverted": "DD-r²SCAN"}, "the_hole's_capture_is": {"inverted": "HSE06, DD-r²SCAN, HISS and r²SCAN"}, "range_of_λ_among_the_hybrids_as_percent_of_its_mean": 23}, "atoms_in_HSE06": {"orbital_that_takes_the_carrier": "By Löwdin's projections at x = 0.5 and one k-point, which can make like atoms differ, it has 35% on N2 (mostly p), 35% on N1 (mostly p) and 6% on Zn5 (mostly d), and 2% on the half of the atoms that is furthest from the defect.", "bonds_and_near_distances_that_change_most_Å_from_-1_to_-2": ["N1–N2 3.12 → 3.31", "Zn5–O2 2.005 → 2.085", "Zn5–O1 2.013 → 2.092", "Zn7–N2 1.959 → 1.892", "Zn6–N1 1.958 → 1.892", "Zn6–O4 1.988 → 2.018", "Zn7–O3 1.997 → 2.027"], "columns": "atom | place at x = 0, in Å from the defect's middle | move to x = 1, in Å | moments at x = 0 and 1, in μB | Bader charges likewise", "nearest_atoms": ["N1 | -0.78 1.35 0.00 | -0.08 0.07 0.04 | 0.34 0.00 | -1.39 -1.56", "N2 | 0.78 -1.35 0.00 | 0.02 -0.10 0.04 | 0.34 0.00 | -1.39 -1.56", "Zn1 | 0.79 2.29 0.62 | -0.05 -0.01 0.00 | 0.01 0.00 | 1.25 1.22", "Zn2 | 2.37 -0.45 0.61 | -0.03 -0.04 0.00 | 0.01 0.00 | 1.25 1.22", "Zn3 | 0.77 -1.38 -1.94 | 0.01 -0.02 0.06 | 0.01 0.00 | 1.24 1.22", "Zn4 | -0.80 1.36 -1.93 | -0.02 0.01 0.06 | 0.01 0.00 | 1.24 1.22", "Zn5 | -0.84 -0.48 0.66 | 0.09 0.05 -0.06 | 0.09 0.00 | 1.21 1.16", "Zn6 | -2.40 2.25 0.64 | -0.01 0.07 -0.01 | 0.05 0.00 | 1.25 1.22", "Zn7 | 0.74 -3.20 0.65 | 0.05 -0.04 -0.01 | 0.05 0.00 | 1.25 1.22", "O1 | -0.85 -0.49 2.67 | 0.01 0.01 0.01 | 0.00 0.00 | -1.31 -1.31", "O2 | -2.48 -1.43 0.01 | 0.01 0.00 0.00 | 0.00 0.00 | -1.31 -1.31", "O3 | 0.79 -3.29 2.64 | 0.01 -0.04 0.02 | 0.00 0.00 | -1.31 -1.31", "O4 | -4.08 1.40 0.01 | -0.03 0.02 0.00 | 0.00 0.00 | -1.31 -1.31"]}, "curves_in_HSE06": {"columns": "x | Q in u½Å | the cell's energy in eV above its own minimum, of N_O–N_O(-1) | of N_O–N_O(-2). Brackets mark a point that the curve leaves out, as one charge's electrons are changing their state there or before it, and a dash one that wasn't obtained.", "points": ["-2.61 | -6.06 | 2.597 | (4.287)", "-1.91 | -4.45 | 1.399 | (2.982)", "-1.25 | -2.91 | 0.601 | 1.860", "-0.61 | -1.41 | 0.141 | 0.967", "0.00 | 0.00 | 0.000 | 0.377", "0.25 | 0.58 | 0.024 | 0.213", "0.50 | 1.16 | 0.095 | 0.095", "0.75 | 1.74 | 0.212 | 0.024", "1.00 | 2.33 | 0.376 | 0.000", "1.61 | 3.74 | 0.959 | 0.142", "2.25 | 5.22 | (1.776) | 0.604", "2.89 | 6.72 | – | 1.406", "3.56 | 8.27 | – | 2.606"]}, "host_crystal": {"primitive_cell_Å": ["3.2354 0.0000 0.0000", "-1.6177 2.8020 0.0000", "0.0000 0.0000 5.2115"], "supercell_matrix": [[2, 4, -1], [1, -3, -1], [-4, -3, -1]], "nearest_image_Å": 12.4, "means_over_directions_in_r²SCAN": {"optical_permittivity": 4.36, "static_permittivity": 9.08, "mean_longitudinal_optical_phonon_meV": 70}, "masses_of_one_band_and_valley_in_HSE06": {"electron": {"density_of_states": 0.25, "harmonic_mean": 0.25}, "hole": {"density_of_states": 1.7, "harmonic_mean": 0.7}}}, "notes_on_the_results": {"notes_with_values_in_HSE06_unless_they_name_another_method": ["This N_O–N_O(-1) lies 0.03 eV above the lowest that was found at that charge. The level between the two charges' lowest states is at 2.26 eV from the valence band's edge.", "In the search for starts this pair at -2 lay above its separated parts at every Fermi level, so there it isn't bound, and would last only while they can't move.", "In r²SCAN the level lies outside the gap, so one of the two charges would give up its carrier to a band."]}, "run_times": ["HSE06 relaxation and search for lower electronic states in our DFT code, 3 runs (140 atoms): 23 to 32 s each on one H100.", "HSE06 in our DFT code: both charges' relaxations, the points of both curves, and the searches for lower electronic states (140 atoms): 155 s on one H100.", "HSE06 relaxation of the perfect supercell, and band edges in the primitive cell, in our DFT code (140 atoms): 13 s on one H200.", "HSE06 electron–phonon couplings with the band edges in our DFT code (140 atoms): 106 s on one H100.", "DD-r²SCAN in our DFT code: both charges' relaxations, the points of both curves, and the searches for lower electronic states (140 atoms): 235 s on one H100.", "DD-r²SCAN relaxation of the perfect supercell, and band edges in the primitive cell, in our DFT code (140 atoms): 17 s on one H200.", "HISS in our DFT code: both charges' relaxations, the points of both curves, and the searches for lower electronic states (140 atoms): 232 s on one H100.", "HISS relaxation of the perfect supercell, and band edges in the primitive cell, in our DFT code (140 atoms): 26 s on one H200.", "r²SCAN in our DFT code: both charges' relaxations, the points of both curves, and the searches for lower electronic states (140 atoms): 585 s on 32 vCPUs (Intel Xeon 6975P-C).", "r²SCAN relaxation of the perfect supercell, and band edges in the primitive cell, in our DFT code (140 atoms): 12 s on 32 vCPUs (AMD EPYC)."]}